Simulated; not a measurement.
{"formula": "Lu2V2O7", "space_group": "Fd-3m", "property": "electronic permittivity and Born charges", "method": {"name": "HSE06 perturbation theory, with the ions held, on the structure from r²SCAN+U (U = 1 eV on V), in its magnetic order", "program": "dft", "known_error": "In our tests of HSE06 on 15 magnetic insulators, beside four in which it gave no value or didn't finish, the electronic permittivity was typically 6% from the measured one, and no crystal's mean error was much over 10%, except in two compounds of Eu, whose values were 20 and 51% too high."}, "notes": ["The indices and the reflectance, at normal incidence, hold well below the gap and above the vibrations, and the polarisability is by Clausius and Mossotti's relation.", "Tensors have x along a and y in the plane of a and b, and a Born tensor is that of the atom at its site's listed position, with a row for each direction of the field. An element's sites are numbered in the structure's order.", "The structure's stability wasn't tested in HSE06.", "The remaining notes are on the crystal's structure and ground state.", "r²SCAN+U can choose the wrong magnetic order, or give one to a crystal that really has none.", "A U can give moments to a compound with one d electron that really has none, as it does the metal SrVO₃, and VO₂, whose ions really pair."], "caution": "Some of these results are doubtful; see the notes after them.", "structure": {"origin_choice": 2, "cell": {"a": 9.905}, "sites": [["Lu", "16c", 0, 0, 0], ["V", "16d", 0.5, 0.5, 0.5], ["O", "8a", 0.125, 0.125, 0.125], ["O", "48f", 0.4178, 0.125, 0.125]], "relaxed_in": "r²SCAN+U (U = 1 eV on V)", "starting_structure": "a calculated one from the Materials Project"}, "values": {"electronic_permittivity": 5.55, "refractive_index": 2.36, "principal_refractive_indices": [2.356, 2.356, 2.356], "birefringence": 0.0, "reflectance_below_the_gap": 0.163, "electronic_polarisability_Å3_per_formula_unit": 17.5, "electronic_permittivity_tensor": [[5.55, 0, 0], [0, 5.55, 0], [0, 0, 5.55]], "born_charges_e": [{"site": "Lu", "mean": 3.84, "tensor": [[3.84, 0.02, 0.02], [0.02, 3.84, 0.02], [0.02, 0.02, 3.84]]}, {"site": "V", "mean": 6.36, "tensor": [[6.36, -0.17, -0.17], [-0.17, 6.36, -0.17], [-0.17, -0.17, 6.36]]}, {"site": "O1", "mean": -2.57}, {"site": "O2", "mean": -2.97, "tensor": [[-2.19, 0, 0], [0, -3.36, -1.46], [0, -1.46, -3.36]]}]}, "ground_state": {"method": "r²SCAN+U", "program": "dft", "energy_above_hull_meV_per_atom": 35, "magnetic_order": "ferromagnetic"}, "notes_on_the_results": {"notes": ["Where the gap without exact exchange is narrow or closed, as it is here, HSE06's electronic permittivity can be far off."]}, "run_times": {"this_property": ["HSE06 single point (22 atoms, 3×3×3 k-mesh, spin-polarised): 1.8 min on 16 vCPUs (AMD EPYC).", "HSE06 DFPT permittivity and Born charges with their ground state (22 atoms, 3×3×3 k-mesh, 6×6×6 k-mesh for the field's response in a reduced basis, 2×2×2 k-mesh for the exact exchange in that response, spin-polarised): 16 min on 16 vCPUs (AMD EPYC).", "Together these used 4.8 vCPU-hours."]}}